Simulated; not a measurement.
{"formula": "YFeF6", "space_group": "C2/m", "property": "band gap", "method": {"name": "HSE06, without phonons or spin–orbit coupling", "program": "dft", "known_error": "In our tests on 44 magnetic insulators of 3d metals, HSE06 missed the measured gap, mostly an edge of absorption, by 0.7 eV on average, and was usually too wide."}, "notes": ["Whether the gap is direct is judged in the zone of the magnetic cell, which is twice as large as the crystal's primitive cell and folds its bands.", "Excitations within a partly filled d shell can absorb light far below this gap.", "The remaining notes are on the crystal's structure and ground state.", "r²SCAN+U+rVV10 can choose the wrong magnetic order, or give one to a crystal that really has none."], "caution": "The crystal's structure or ground state is in some doubt; see the notes after the results.", "values": {"band_gap_eV": 5.27, "gap_type": "indirect", "least_direct_gap_eV": 5.33, "sizes_of_the_largest_moments_within_atomic_spheres_μB": {"Fe": 4.11}}, "structure": {"cell": {"a": 5.307, "b": 7.851, "c": 5.104, "beta": 101.34}, "sites": [["Y", "2a", 0, 0, 0], ["Fe", "2d", 0, 0.5, 0.5], ["F", "4i", 0.2269, 0, 0.6941], ["F", "8j", 0.195, 0.3395, 0.7552]], "relaxed_in": "r²SCAN+U+rVV10 (U = 2.5 eV on Fe)", "starting_structure": "a calculated one from the Alexandria database"}, "ground_state": {"method": "r²SCAN+U+rVV10", "program": "dft", "energy_above_hull_meV_per_atom": 133, "band_gap_eV": 3.92, "magnetic_order": "antiferromagnetic"}, "notes_on_the_results": {"notes": ["The remaining notes are on the crystal's structure and ground state.", "Another structure of this formula, one from Alexandria in space group Fm-3m, lies 39 meV per atom below the crystal."]}, "run_times": {"this_property": ["HSE06 single point with band energies (16 atoms, 30 k-points, bands at 5 k-points, spin-polarised): 51 s on 16 vCPUs (Intel Xeon)."]}}